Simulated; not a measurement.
{"formula": "Tl3Sn2TaSe6", "space_group": "C2/m", "property": "orbital make-up of the electronic states", "method": {"name": "r²SCAN+rVV10, with Löwdin's projections of the states", "program": "our DFT code", "known_error": "In our tests on 61 crystals, our DFT code and VASP agreed within 0.05 eV on a centre and 1 point on a share nine times in ten, but another choice of orbitals often changes a share by 10 to 60% of itself, and typically moves a centre by 0.1 eV, or by 0.3 for an early metal's d and 0.7 for a metal's p."}, "notes": ["Our DFT code projects the states on free atoms' orbitals, made orthogonal by Löwdin's method, and our own script averages over energy, so counts and shares are approximate.", "A shell's centre is the mean energy of the middle 80% of its filled states, over all its element's atoms, and its marks are the means around their 10% and 90% points. Its count includes its share of the bonds, so a formally empty shell has one too.", "Energies are from the valence-band top, and states are counted down to −17 eV. A shell may have gaps between its marks, so its centre is a mean and needn't be a level. Weight in a distant band can pull a mark far out, and the centre too.", "The shares of the highest filled and the lowest empty state are means over any states that are degenerate with them. Those within 0.3 eV can differ, since a flatter band nearby can outweigh that state.", "The rest of the states lies in shells that aren't named, such as most elements' outer s, or in no orbital, as between the atoms. Most metals' empty p shells aren't projected on, so their neighbours' counts and shares take in part of that weight.", "These states are calculated without spin–orbit coupling, which would split Se 4p, Sn 5p, Ta 5d and Tl 6p.", "The remaining notes are on the crystal's structure and ground state.", "With spin–orbit coupling a gap in r²SCAN+rVV10 is usually too narrow, so it needn't be nearer the real one than the gap without."], "caution": "The crystal's structure or ground state is in some doubt; see the notes after the results.", "structure": {"cell": {"a": 7.188, "b": 12.333, "c": 7.729, "beta": 107.59}, "sites": [["Tl", "2a", 0, 0, 0], ["Tl", "4g", 0, 0.3276, 0], ["Sn", "4h", 0, 0.1663, 0.5], ["Ta", "2d", 0, 0.5, 0.5], ["Se", "4i", 0.2706, 0, 0.7078], ["Se", "8j", 0.216, 0.35, 0.6991]], "relaxed_in": "r²SCAN+rVV10", "starting_structure": "a calculated one from the Alexandria database"}, "values": {"filled_shells": {"Tl 6s": {"electrons_per_atom": 1.9, "centre_eV": -5.51, "lower_mark_eV": -7.1, "upper_mark_eV": -1.9}, "Tl 6p": {"electrons_per_atom": 1.0, "centre_eV": null, "lower_mark_eV": null, "upper_mark_eV": -1.7}, "Sn 5s": {"electrons_per_atom": 1.8, "centre_eV": -6.19, "lower_mark_eV": -9.4, "upper_mark_eV": -0.9}, "Sn 5p": {"electrons_per_atom": 1.7, "centre_eV": null, "lower_mark_eV": null, "upper_mark_eV": -2.3}, "Ta 5d": {"electrons_per_atom": 3.6, "centre_eV": null, "lower_mark_eV": null, "upper_mark_eV": -1.1}, "Se 4p": {"electrons_per_atom": 4.5, "centre_eV": -3.41, "lower_mark_eV": -6.3, "upper_mark_eV": -1.5}}, "shares_within_0.3_eV_of_the_valence_band_top_percent": {"Se 4p": 58, "Sn 5s": 24, "Ta 5d": 8, "Tl 6p": 5, "Sn 5p": 2, "Tl 6s": 1, "the rest": 2}, "shares_within_0.3_eV_of_the_conduction_band_bottom_percent": {"Ta 5d": 68, "Sn 5p": 10, "Se 4p": 9, "Tl 6p": 8, "Tl 6s": 1, "Sn 5s": 1, "the rest": 4}, "shares_of_the_highest_filled_state_percent": {"Se 4p": 69, "Sn 5s": 25, "Tl 6p": 3, "Tl 6s": 1, "the rest": 3}, "shares_of_the_lowest_empty_state_percent": {"Ta 5d": 69, "Tl 6p": 13, "Sn 5p": 9, "Se 4p": 4, "Sn 5s": 1, "the rest": 4}}, "ground_state": {"method": "r²SCAN+rVV10", "program": "our DFT code", "energy_above_hull_meV_per_atom": 3, "magnetic_order": "none"}, "notes_on_the_results": {"notes": ["Part of Tl 6p lies far down, among the s bands, which pull its lower mark down to −13.8 eV, and can pull its centre too, which comes out at −5.55 eV, so neither is given as a value.", "Part of Sn 5p lies far down, among the s bands, which pull its lower mark down to −13.7 eV, and can pull its centre too, which comes out at −5.09 eV, so neither is given as a value.", "Part of Ta 5d lies far down, among the s bands, which pull its lower mark down to −9.4 eV, and can pull its centre too, which comes out at −3.51 eV, so neither is given as a value.", "The remaining notes are on the crystal's structure and ground state.", "In r²SCAN+rVV10, a gap as narrow as this crystal's is often half the real one, or less."]}, "run_times": {"this_property": ["Our DFT code, r²SCAN+rVV10 single point with density of states (12 atoms, 100 k-points, 800-point k-mesh for the density of states): 65 s on 16 vCPUs (Intel Xeon)."]}}